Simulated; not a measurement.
{"formula": "BaWO4", "space_group": "I4_1/a", "property": "the elastic constants, and the bulk, shear and Young's moduli", "method": {"name": "small strains, starting from the crystal as relaxed in LAK", "program": "VASP 6.6.1", "run_in": "LAK", "as_run": ["VASP strained the relaxed crystal, in LAK."], "in_general": "The cell is strained slightly along each independent direction, its atoms are relaxed, and the elastic constants are read from the stresses, in the ground state's own method and magnetic order. The moduli are Hill's means for a dense polycrystal at 0 K. They say how a perfect crystal gives at first, and nothing of when it yields or breaks. Our DFT code, VASP or ABINIT gives the forces and stresses, and our own scripts fit the constants to them. Outside our DFT code they also relax the atoms, and they correct VASP's stress for its cutoff."}, "notes": ["VASP strained the relaxed crystal, in LAK."], "values": {"bulk_modulus_in_GPa": 68, "shear_modulus_in_GPa": 28, "Young's_modulus_in_GPa": 74}, "structure": {"origin_choice": 2, "cell": {"a": 5.675, "c": 12.757}, "sites": [["Ba", "4a", 0, 0.25, 0.125], ["W", "4b", 0, 0.25, 0.625], ["O", "16f", 0.125, 0.0201, 0.7033]], "relaxed_in": "LAK", "starting_structure": "a calculated one from the Materials Project"}, "notes_on_the_results": {"notes": ["Elastic constants in GPa (atoms relaxed under strains of about 1%, x along a and y in the plane of a and b): C₁₁ = 104, C₁₂ = 60.6, C₁₃ = 48.2, C₃₃ = 91.3, C₄₄ = 30.5, C₆₆ = 39.0, C₁₆ = −11.1.", "A polycrystal, by Hill's mean: bulk modulus 67.6 GPa, shear modulus 27.9 GPa, Young's modulus 73.7 GPa, Poisson's ratio 0.32."]}, "run_times": {"this_calculation": ["The learned potential PET-OMat, finite-difference Hessian to precondition DFT's relaxation, 5 runs (12 atoms): 9 to 13 s each on 4 vCPUs, summing to 53 s.", "VASP, LAK relaxation in a fixed cell for the elastic constants, 5 runs (12 atoms, 5×5×5 k-mesh): from 4.2 min (3 steps) to 17 min (9 steps) on 16 vCPUs, summing to 56 min.", "Together these used 15 vCPU-hours."]}}